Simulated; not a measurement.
{"formula": "SiC", "crystal": "3C-SiC", "space_group": "F-43m", "property": "how much a point defect lowers the lattice thermal conductivity", "of": {"defect": "Co on C's site", "site": "4c (0.25, 0.25, 0.25)", "charge": 2, "unpaired_electrons": 1, "guest's_distance_from_that_site_in_r²SCAN_Å": 1.36, "masses_amu": {"Co": 58.9, "C": 12.0}, "1e20_per_cm3_as_percent_of_the_atoms": 0.1}, "series": ["Defects on C's site in 3C-SiC, at a charge of +2, as scatterers of heat", "Co on C's site in 3C-SiC, at each charge, as a scatterer of heat", "Co on C's site in different crystals, at a charge of +2, as a scatterer of heat"], "method": {"programs": "VASP 6.6.1 for the forces, phono3py 4.13 for three-phonon scattering and the Boltzmann equation, FourPhonon 1.3 for four-phonon scattering, and our own scripts for the sum over the three lowest branches, isotope scattering (by Tamura's formula), relaxations, force constants and T-matrix", "steps": ["The defect's spin and starting structure were taken from a separate search of ours in VASP, among several structures. By that search's energies in r²SCAN, set against HSE06's band edges, this is its stable charge for Fermi levels from 0 to 0.57 eV above the valence-band top, in a gap of 2.23 eV.", "It was relaxed in r²SCAN in supercells of 64 and 216 sites, and from r²SCAN's structure in HSE06 and in PBEsol in 64, each at that method's own lattice constants, in a uniform background charge, with its spin held. Since one k-point can distort a defect in the small supercell, r²SCAN relaxed it there with 4 symmetric ones, and the force that one alone then leaves was taken out of the other two methods' relaxations. Its distances and stretching constants are given for the large supercell in r²SCAN, and for the small one in the other two. ", "In each of those, force constants were calculated for the guest and its first neighbours, and for any far-moved or spin-bearing atoms and their neighbours, by moves of ±0.02 Å, with symmetry used for equivalent atoms. In r²SCAN's small supercell that was done for the nearest 20 atoms, out to about the second neighbours, and every method takes the outer ones' part from there. HSE06 and PBEsol take the change from the small supercell to the large one from r²SCAN. Further out, to about 8 Å, the change in the force constants comes from the defect's strain and the pure crystal's third-order constants.", "Each phonon's rate of scattering is the T-matrix's, which holds to all orders for one defect in an endless crystal (after Mingo and others, 2010). It's averaged over the defect's orientations, multiplied by the concentration, and added to the phonon's other rates. A rate that is given for a frequency is a weighted mean over the phonons within about 12% of it, each scaled to it as the fourth power (or within about 20% and as the square, for the pure crystal's). So near a sharp resonance it can be far from the rate at that very frequency. Mass and bonds interfere, so their separate parts don't add up to the whole. A resonance here is a frequency at which one scattering channel's phase shift rises through an odd multiple of π/2, where that channel scatters as strongly as it can. It may be sharp or very broad, and is counted only if the shift goes on by at least 0.1π before it falls back. The shifts are found with the crystal's spectrum smoothed over about 0.2% of its highest frequency, so a resonance that needs a sharper feature of that spectrum, such as a flat band's edge, isn't counted. In 200 tests on coarser grids of frequencies and wavevectors, 96% gave the same result within 3%. In the others the lowest resonance moved by up to 60%, or was found on only one grid.", "The pure crystal was relaxed in each method, at 0 K and with no thermal expansion. HSE06's was relaxed in r²SCAN with the hybrid's change in the forces and stress added, as found in a supercell of 64 atoms.", "Its harmonic force constants come from moving each atom by ±0.02 Å, in r²SCAN in a supercell of 216 atoms. HSE06's and PBEsol's are those, plus the method's own difference from r²SCAN in 64 atoms. Each supercell has one k-point, away from Γ, and a cutoff of 420 eV. The dipoles' long-range part has VASP's Born charges in PBEsol, and the electronic permittivity in r²SCAN from our DFT code. It's multiplied by 1.02 in HSE06 and 0.92 in PBEsol, as fitted to their distant force constants.", "Its third- and fourth-order constants were fitted to the forces in small, randomly shaken supercells, in r²SCAN and in PBEsol. HSE06 has no fit of its own. It takes r²SCAN's, with the third order multiplied by 1.02, the ratio of the two methods' cubic forces in one shaken supercell.", "The conductivity is the lattice's alone, with three-phonon, four-phonon and natural isotope scattering, and is a mean over directions unless one is named. Relaxation times were summed over a mesh of 29,791 wavevectors, except in the three lowest branches, which our own script summed over 6,000 distinct ones that crowd towards Γ. There the three- and four-phonon rates are interpolated, with the three-phonon ones near Γ calculated on meshes two and four times as fine. For longer waves than were calculated, both are taken to fall as the square of the frequency. What the full solution of the Boltzmann equation adds to the relaxation times' result was taken from a mesh of 9,261 wavevectors, and the tunnelling between branches was added."], "known_error": "This method missed our pass mark against measurements at 300 K. For 11 impurities that give few free carriers, r²SCAN's added thermal resistivity is typically off by a factor of 1.6, either way, where the mark was 1.5. The worst three are off by 2.5 to 3, and the conductivity itself typically by 22%. Of 21 pairs of their samples that differ clearly, 15 are in the right order. A twelfth impurity gave no result. It's much worse for dopants that give free carriers. For five in Si, 3C-SiC and GaN, the measured added resistivity is typically four times r²SCAN's, and can be far more, probably because the carriers' own scattering is left out. So these values aren't those of a crystal with that many free carriers. The change in the force constants is cut off beyond the nearest atoms, in every method alike. Against r²SCAN's own forces for a frozen sound wave, on ten dopants, that put the bonds' part of the scattering off by about 10% in the middle of the acoustic band, and by a typical factor of 1.5 (2.7 at worst) at the lowest frequencies tested, either way. Against published calculations of 12 defects, r²SCAN's added resistivity is within 40% for nine. For three shallow dopants it's about two to four times smaller than theirs, which we haven't explained."}, "results": {"r²SCAN": {"mean_conductivity_at_300_K_without_free_carriers_W_per_m_K": {"pure": 477, "1e17 per cm³": 473, "1e18 per cm³": 441, "1e19 per cm³": 308, "1e20 per cm³": 116, "1e21 per cm³": 29.3}, "defects_per_cm3_that_lower_it_by": {"a tenth": 1.4e+18, "half": 2.2e+19}, "with_1e20_defects_per_cm3": {"fall_at_300_K_percent": 76, "added_thermal_resistivity_at_300_K_m_K_per_kW": 6.5, "conductivity_at_300_K_with_part_of_the_scattering_W_per_m_K": {"the change of mass alone": 243, "the change of the bonds alone": 139}, "other_conductivities_W_per_m_K": {"at 200 K": {"pure": 921, "with_defects": 143}, "at 400 K": {"pure": 317, "with_defects": 101}, "at 600 K": {"pure": 190, "with_defects": 80.1}, "with boundaries that limit free paths to 20 nm, at 300 K": {"pure": 37.9, "with_defects": 26.1}, "with boundaries that limit free paths to 100 nm, at 300 K": {"pure": 115, "with_defects": 48.6}, "with boundaries that limit free paths to 1000 nm, at 300 K": {"pure": 282, "with_defects": 67.6}}, "below_which_half_of_the_heat_is_carried_by_relaxation_times_at_300_K": {"frequency_THz": {"pure": 5.7}, "free_path_nm": {"pure": 470}}, "mean_scattering_rates_of_phonons_at_300_K_per_ns": {"2 THz": {"by_their_mass_alone": 0.2, "in_the_pure_crystal": 1.9}, "3 THz": {"in_the_pure_crystal": 9.2}, "4 THz": {"by_their_mass_alone": 5.5, "in_the_pure_crystal": 8.1}, "6 THz": {"by_their_mass_alone": 77, "in_the_pure_crystal": 25}, "8 THz": {"in_the_pure_crystal": 28}, "12 THz": {"by_their_mass_alone": 49, "in_the_pure_crystal": 100}}}, "lowest_resonance": {"frequency_THz": 2.4}, "the_guest's_neighbours": [{"to": "2 C", "distance_Å": 2.11, "stretching_constant_eV_per_Å2": 4.7}, {"to": "1 Si", "distance_Å": 2.14, "stretching_constant_eV_per_Å2": 10.4}, {"to": "2 Si", "distance_Å": 2.14, "stretching_constant_eV_per_Å2": 11.9}, {"to": "1 C", "distance_Å": 2.15, "stretching_constant_eV_per_Å2": 4.9}, {"to": "1 Si", "distance_Å": 3.34, "stretching_constant_eV_per_Å2": -2.1}], "C's_neighbours_in_the_pure_crystal": [{"to": "4 Si", "distance_Å": 1.89, "stretching_constant_eV_per_Å2": 10.0}], "principal_stiffnesses_against_moving_that_atom_alone_eV_per_Å2": {"Co": [8.5, 19.6, 22.7], "C in the pure crystal": [25.4, 25.4, 25.4]}}, "HSE06": {"mean_conductivity_at_300_K_without_free_carriers_W_per_m_K": {"pure": 517, "1e17 per cm³": 512, "1e18 per cm³": 478, "1e19 per cm³": 330, "1e20 per cm³": 123, "1e21 per cm³": 31.2}, "defects_per_cm3_that_lower_it_by": {"a tenth": 1.4e+18, "half": 2.1e+19}, "with_1e20_defects_per_cm3": {"fall_at_300_K_percent": 76, "added_thermal_resistivity_at_300_K_m_K_per_kW": 6.2, "conductivity_at_300_K_with_part_of_the_scattering_W_per_m_K": {"the change of mass alone": 255, "the change of the bonds alone": 146}, "other_conductivities_W_per_m_K": {"at 200 K": {"pure": 986, "with_defects": 152}, "at 400 K": {"pure": 344, "with_defects": 107}, "at 600 K": {"pure": 207, "with_defects": 85.8}, "with boundaries that limit free paths to 20 nm, at 300 K": {"pure": 39.1, "with_defects": 27.0}, "with boundaries that limit free paths to 100 nm, at 300 K": {"pure": 121, "with_defects": 50.7}, "with boundaries that limit free paths to 1000 nm, at 300 K": {"pure": 305, "with_defects": 70.5}}, "below_which_half_of_the_heat_is_carried_by_relaxation_times_at_300_K": {"frequency_THz": {"pure": 5.8}, "free_path_nm": {"pure": 510}}, "mean_scattering_rates_of_phonons_at_300_K_per_ns": {"2 THz": {"by_their_mass_alone": 0.2, "in_the_pure_crystal": 1.9}, "3 THz": {"in_the_pure_crystal": 8.5}, "4 THz": {"by_their_mass_alone": 5.5, "in_the_pure_crystal": 7.4}, "6 THz": {"by_their_mass_alone": 77, "in_the_pure_crystal": 22}, "8 THz": {"in_the_pure_crystal": 28}, "12 THz": {"by_their_mass_alone": 48, "in_the_pure_crystal": 91}}}, "lowest_resonance": {"frequency_THz": 2.8}, "the_guest's_neighbours": [{"to": "2 C", "distance_Å": 2.09, "stretching_constant_eV_per_Å2": 5.3}, {"to": "2 Si", "distance_Å": 2.14, "stretching_constant_eV_per_Å2": 11.9}, {"to": "1 Si", "distance_Å": 2.14, "stretching_constant_eV_per_Å2": 10.3}, {"to": "1 C", "distance_Å": 2.14, "stretching_constant_eV_per_Å2": 5.3}, {"to": "1 Si", "distance_Å": 3.36, "stretching_constant_eV_per_Å2": -1.9}], "C's_neighbours_in_the_pure_crystal": [{"to": "4 Si", "distance_Å": 1.88, "stretching_constant_eV_per_Å2": 10.5}], "principal_stiffnesses_against_moving_that_atom_alone_eV_per_Å2": {"Co": [9.2, 19.0, 22.7], "C in the pure crystal": [26.1, 26.1, 26.1]}}, "PBEsol": {"mean_conductivity_at_300_K_without_free_carriers_W_per_m_K": {"pure": 463, "1e17 per cm³": 459, "1e18 per cm³": 429, "1e19 per cm³": 303, "1e20 per cm³": 133, "1e21 per cm³": 40.9}, "defects_per_cm3_that_lower_it_by": {"a tenth": 1.5e+18, "half": 2.4e+19}, "with_1e20_defects_per_cm3": {"fall_at_300_K_percent": 71, "added_thermal_resistivity_at_300_K_m_K_per_kW": 5.4, "conductivity_at_300_K_with_part_of_the_scattering_W_per_m_K": {"the change of mass alone": 232, "the change of the bonds alone": 159}, "other_conductivities_W_per_m_K": {"at 200 K": {"pure": 892, "with_defects": 182}, "at 400 K": {"pure": 306, "with_defects": 108}, "at 600 K": {"pure": 182, "with_defects": 81.0}, "with boundaries that limit free paths to 20 nm, at 300 K": {"pure": 37.5, "with_defects": 24.8}, "with boundaries that limit free paths to 100 nm, at 300 K": {"pure": 113, "with_defects": 44.8}, "with boundaries that limit free paths to 1000 nm, at 300 K": {"pure": 279, "with_defects": 65.6}}, "below_which_half_of_the_heat_is_carried_by_relaxation_times_at_300_K": {"frequency_THz": {"pure": 5.5}, "free_path_nm": {"pure": 510}}, "mean_scattering_rates_of_phonons_at_300_K_per_ns": {"2 THz": {"by_their_mass_alone": 0.24, "in_the_pure_crystal": 2.6}, "3 THz": {"by_their_mass_alone": 1.5, "in_the_pure_crystal": 8.7}, "4 THz": {"by_their_mass_alone": 6.9, "in_the_pure_crystal": 7.2}, "6 THz": {"by_their_mass_alone": 100, "in_the_pure_crystal": 25}, "8 THz": {"by_their_mass_alone": 95}, "12 THz": {"by_their_mass_alone": 52, "in_the_pure_crystal": 100}}}, "lowest_resonance": {"frequency_THz": 3.7}, "the_guest's_neighbours": [{"to": "2 C", "distance_Å": 2.02, "stretching_constant_eV_per_Å2": 6.6}, {"to": "1 C", "distance_Å": 2.05, "stretching_constant_eV_per_Å2": 6.5}, {"to": "3 Si", "distance_Å": 2.18, "stretching_constant_eV_per_Å2": 9.0}, {"to": "1 Si", "distance_Å": 2.41, "stretching_constant_eV_per_Å2": 3.7}, {"to": "2 Si", "distance_Å": 2.43, "stretching_constant_eV_per_Å2": 2.8}, {"to": "1 Si", "distance_Å": 3.66, "stretching_constant_eV_per_Å2": -0.2}], "C's_neighbours_in_the_pure_crystal": [{"to": "4 Si", "distance_Å": 1.89, "stretching_constant_eV_per_Å2": 10.1}], "principal_stiffnesses_against_moving_that_atom_alone_eV_per_Å2": {"Co": [9.5, 19.7, 20.2], "C in the pure crystal": [24.3, 24.3, 24.3]}}}, "structure": {"host": {"cell_in_Å": {"r²SCAN": {"a": 4.354}, "HSE06": {"a": 4.344}, "PBEsol": {"a": 4.358}}, "sites_in_r²SCAN": [["Si", "4a", 0.0, 0.0, 0.0], ["C", "4c", 0.25, 0.25, 0.25]], "starting_structure": "a measured one from the Crystallography Open Database"}, "the_guest's_place_in_r²SCAN_as_fractions_of_the_cell": [0.44, 0.426, 0.427], "nearby_atoms_in_r²SCAN_in_Å_from_the_guest_with_x_along_a_and_y_in_the_plane_of_a_and_b": [["Co", 0.0, 0.0, 0.0], ["C", 1.36, 1.42, -0.77], ["C", 1.36, -0.77, 1.42], ["Si", 0.34, 0.44, -2.07], ["Si", 0.34, -2.07, 0.44], ["Si", -2.07, 0.38, 0.38], ["C", -0.8, 1.41, 1.41], ["Si", 2.51, 0.32, 0.32], ["Si", 0.26, 0.32, 2.56], ["Si", 0.26, 2.56, 0.32], ["Si", -1.97, -1.91, -1.91], ["C", 1.37, -2.98, -0.77], ["C", 1.37, -0.77, -2.98]]}, "notes": {"on all the methods": ["These values are for this defect alone, spread at random, with no clusters or precipitates. The higher concentrations may be far more than the crystal can dissolve.", "A charged defect comes with free carriers or with other defects that balance its charge, and their own scattering is left out, as is any heat that carriers conduct. For a shallow dopant, the free carriers can scatter more than the dopant does.", "The charge's pull on the ions is included only within the supercell. In 16 tests in r²SCAN, carrying it on to 11 Å by Coulomb's law typically raised the added resistivity by about 10% (from −4 to +21%), so it's probably a little low here, unless other charges screen that pull. The rates at the lowest frequencies typically rose by half, and at most nearly threefold, while some others fell. In 56 more tests it moved the lowest resonance by over 10% in about a tenth, and at most by a factor of two.", "Scattering by the defect's spin, or by its hopping between equivalent distortions, is left out.", "In r²SCAN the guest has moved 1.4 Å off the site of the C that it replaces, so it isn't a plain substitution, and is more like an interstitial beside a vacancy.", "Spin–orbit coupling is left out.", "In r²SCAN, the added resistivity at 1e20 per cm³ changes by 9.2% without the finest mesh of wavevectors, by relaxation times, and by 0.21% if the second neighbours' own force constants come from the strain alone.", "In the small supercell, one k-point leaves a force of up to 0.15 eV/Å in r²SCAN on the structure that was relaxed with several. So the defect feels its periodic images strongly there, and the other methods' differences from r²SCAN are less sure.", "The pure crystal's own force constants and scattering rates were calculated once beforehand, in 93 core-hours, which the runs below leave out.", "VASP prints its BRMIX warning once in a charged cell's first, rough run, since that starts from neutral atoms' density. That one is harmless."], "on r²SCAN": ["One distortion of the atoms around the defect is nearly unstable, with 4% of its stiffness in the pure crystal. Small errors in the force constants then matter much, so these values are rough.", "Left free, it lost some of the symmetry of r²SCAN's structure in the small supercell, but gained under 1 meV by that. The single k-point lacks that symmetry too and is the likely cause, so it was relaxed again with the symmetry held, and that is the structure used."], "on HSE06": ["One distortion of the atoms around the defect is nearly unstable, with 4.8% of its stiffness in the pure crystal. Small errors in the force constants then matter much, so these values are rough.", "Left free, it lost some of the symmetry of r²SCAN's structure in the small supercell, but gained under 1 meV by that. The single k-point lacks that symmetry too and is the likely cause, so it was relaxed again with the symmetry held, and that is the structure used."], "on PBEsol": ["Force constants that should be equal differ from their mean by up to 0.85 eV/Å², or 3.4% of a host atom's stiffness, so they are rough.", "Its highest filled level lies only 0.20 eV below the lowest empty one of that spin. The force constants are sensitive to that gap, and phonons may also scatter by exciting the electrons, which is left out.", "Left free, it lost some of the symmetry of r²SCAN's structure in the small supercell, but gained only 5 meV by that. The single k-point lacks that symmetry too and is the likely cause, so it was relaxed again with the symmetry held, and that is the structure used."]}, "run_times": ["r²SCAN relaxation in VASP, 5 runs (64 to 216 atoms): 986 to 2,107 s each on 32 vCPUs (AMD EPYC, Intel Xeon).", "r²SCAN relaxation in VASP (64 atoms): 126 s on 16 vCPUs (AMD EPYC).", "r²SCAN force constants in VASP, 3 runs (64 atoms): 517 to 2,726 s each on 16 vCPUs (AMD EPYC).", "the change in the force constants, and the supercell's stability, 4 runs: 1 to 2 s each on 4 vCPUs (AMD EPYC, Intel Xeon).", "r²SCAN force constants in VASP, 6 runs (216 atoms): 2,626 to 4,586 s each on 32 vCPUs (AMD EPYC, Intel Xeon).", "the change in the force constants, matched between the supercells, 3 runs: 1 to 2 s each on 4 vCPUs (Intel Xeon).", "the T-matrix, and the Boltzmann equation in phono3py, 3 runs: 288 to 457 s each on 16 vCPUs (AMD EPYC, Intel Xeon).", "the scattering's phase shifts, for any resonances, 3 runs: 71 to 112 s each on 16 vCPUs (AMD EPYC, Intel Xeon).", "HSE06 relaxation in VASP, 4 runs (64 atoms): 1,053 to 1,990 s each on 16 vCPUs (AMD EPYC, Intel Xeon).", "HSE06 single point, with the orbitals' phases, in VASP (64 atoms): 1,541 s on 16 vCPUs (AMD EPYC).", "HSE06 force constants in VASP, 2 runs (64 atoms): 8,570 to 8,936 s each on 16 vCPUs (AMD EPYC, Intel Xeon).", "PBEsol relaxation in VASP, 2 runs (64 atoms): 256 to 288 s each on 16 vCPUs (AMD EPYC).", "PBEsol force constants in VASP (64 atoms): 942 s on 16 vCPUs (AMD EPYC)."]}